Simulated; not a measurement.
{"formula": "Ba3Fe2O5Te", "space_group": "P4/mmm", "property": "phonon spectrum", "method": {"name": "harmonic phonons by finite displacements in r²SCAN", "program": "The DFT code for the forces and phonopy 4.13 for the interpolation, with our own scripts for the force constants and sums", "known_error": "In our tests of r²SCAN on magnetic insulators, mostly with a U, the highest optical frequency at Γ, without any longitudinal shift, was typically 1% from the measured one and at worst 35% (17 crystals), and the entropy, which lacks the spins' part, up to 22% too low (4)."}, "notes": ["The force constants are from frozen waves at 6 distinct wavevectors, on a superlattice that is at least 8 Å across.", "The LO–TO splitting is from Born charges and ε∞ found by perturbation theory with PBEsol+U, on the crystal as relaxed in PBEsol+U, with a U of 3.5 eV on Fe, so the longitudinal modes and the highest frequency are less sure than the rest.", "The optical frequencies at Γ are without the shift of the longitudinal modes.", "On a superlattice under 10 Å across the displacements may be off by 5% or more, since it has few of the long waves on which they rest.", "The sums over the modes are given whether or not the crystal survives to each temperature, and leave out anharmonicity, thermal expansion and the spins' part.", "An instability between the calculated wavevectors could be missed, as could a weak one to a uniform strain.", "The Debye temperature is that of a Debye spectrum with the same mean frequency, and can lie far from the usual one, which rests on the sound waves.", "The dispersion's lines are in the reciprocal axes of the conventional cell, and run from Γ up to the wave that doubles the primitive cell. A point with * is interpolated, which is least sure for the lowest branches, and can make a real mode imaginary. At ζ = 0 the longitudinal modes have their shift for that direction. On a superlattice under 10 Å across, a low mode with * can be off by half or more, as one was in our test of HfVGe.", "The values leave out spin–orbit coupling.", "The remaining notes are on the crystal's structure and ground state.", "The ground state's two gaps alone don't show whether spin–orbit coupling has inverted the bands.", "With spin–orbit coupling a gap in r²SCAN is usually too narrow, unless the bands are inverted, so it needn't be nearer the real one than the gap without.", "r²SCAN can choose the wrong magnetic order, or give one to a crystal that really has none."], "caution": "The crystal's structure or ground state is in some doubt; see the notes after the results.", "values": {"has_imaginary_modes": false, "highest_frequency_cm-1": 726, "optical_frequencies_at_gamma_cm-1": [70, 70, 74, 74, 89, 107, 107, 124, 144, 144, 144, 152, 152, 152, 181, 181, 198, 198, 243, 257, 263, 279, 279, 350, 418, 418, 423, 423, 451, 700], "highest_longitudinal_frequency_at_gamma_cm-1": 726, "frequencies_at_zone_boundary_cm-1": {"Z": [35, 35, 44, 44, 52, 69, 89, 89, 105, 105, 140, 142, 144, 144, 152, 152, 174, 181, 181, 198, 198, 243, 257, 262, 279, 279, 418, 418, 423, 423, 424, 451, 722], "X": [60, 74, 84, 85, 88, 89, 90, 95, 115, 116, 129, 134, 140, 145, 167, 197, 236, 239, 241, 261, 287, 305, 335, 340, 340, 353, 364, 367, 385, 398, 425, 459, 681], "R": [66, 74, 84, 85, 88, 90, 91, 95, 107, 118, 129, 131, 140, 145, 172, 197, 236, 239, 242, 261, 285, 307, 335, 339, 340, 350, 367, 367, 383, 399, 425, 457, 682], "M": [77, 77, 78, 78, 105, 105, 109, 110, 114, 114, 132, 136, 136, 141, 181, 181, 207, 209, 213, 263, 263, 268, 268, 281, 281, 318, 348, 348, 432, 449, 478, 531, 674], "A": [78, 83, 85, 85, 92, 92, 96, 117, 121, 121, 132, 135, 135, 142, 181, 181, 207, 211, 213, 263, 263, 268, 268, 281, 281, 316, 348, 348, 434, 448, 480, 528, 674]}, "dispersion_cm-1": {"(ζ, 0, 0)": {"ζ = 0": [0, 0, 0, 70, 74, 74, 75, 89, 107, 107, 124, 143, 143, 144, 152, 152, 153, 181, 198, 198, 243, 257, 263, 279, 279, 350, 374, 418, 418, 423, 441, 451, 700], "ζ = 1/4*": [56, 60, 67, 81, 82, 84, 91, 95, 104, 110, 116, 127, 144, 147, 157, 187, 205, 223, 232, 251, 251, 256, 295, 306, 320, 341, 379, 399, 406, 414, 423, 455, 690], "ζ = 1/2": [60, 74, 84, 85, 88, 89, 90, 95, 115, 116, 129, 134, 140, 145, 167, 197, 236, 239, 241, 261, 287, 305, 335, 340, 340, 353, 364, 367, 385, 398, 425, 459, 681]}, "(ζ, ζ, 0)": {"ζ = 0": [0, 0, 0, 70, 74, 74, 75, 89, 107, 107, 124, 143, 143, 144, 152, 152, 153, 181, 198, 198, 243, 257, 263, 279, 279, 350, 374, 418, 418, 423, 441, 451, 700], "ζ = 1/4*": [56, 67, 73, 87, 88, 90, 94, 104, 111, 115, 120, 123, 168, 185, 194, 195, 207, 208, 222, 223, 238, 266, 307, 309, 316, 334, 359, 384, 385, 427, 447, 493, 683], "ζ = 1/2": [77, 77, 78, 78, 105, 105, 109, 110, 114, 114, 132, 136, 136, 141, 181, 181, 207, 209, 213, 263, 263, 268, 268, 281, 281, 318, 348, 348, 432, 449, 478, 531, 674]}, "(0, 0, ζ)": {"ζ = 0": [0, 0, 0, 70, 70, 74, 74, 102, 107, 107, 124, 143, 143, 145, 152, 152, 171, 181, 181, 198, 198, 243, 257, 263, 279, 279, 418, 418, 421, 423, 423, 451, 726], "ζ = 1/4*": [20, 20, 30, 57, 57, 84, 84, 88, 106, 106, 133, 144, 144, 144, 152, 152, 172, 181, 181, 198, 198, 243, 257, 262, 279, 279, 418, 418, 422, 423, 423, 451, 724], "ζ = 1/2": [35, 35, 44, 44, 52, 69, 89, 89, 105, 105, 140, 142, 144, 144, 152, 152, 174, 181, 181, 198, 198, 243, 257, 262, 279, 279, 418, 418, 423, 423, 424, 451, 722]}}, "density_of_states": {"bin_width_cm-1": 40, "percent_of_modes": [1, 10, 22, 7, 10, 9, 8, 8, 5, 6, 6, 3, 1, 0, 0, 0, 1, 2, 0]}, "mean_frequency_cm-1": 232, "mean_frequency_by_element_cm-1": {"Ba": 106, "Fe": 226, "O": 338, "Te": 94}, "debye_temperature_of_the_mean_frequency_K": 446, "widest_gap_cm-1": 143, "branch_groups": [{"branches": 32, "range_cm-1": [0, 531], "kinetic_energy_percent": {"O": 44, "Ba": 28, "Fe": 19}}, {"branches": 1, "range_cm-1": [674, 726], "kinetic_energy_percent": {"O": 93}}], "zero_point_energy_meV_per_atom": 43.2, "vibrational_free_energy_meV_per_atom": {"50 K": 43, "100 K": 40, "200 K": 24, "298 K": -1, "600 K": -119, "1000 K": -334}, "vibrational_entropy_J_per_K_mol_atoms": {"50 K": 2.9, "100 K": 9.3, "200 K": 20.5, "298 K": 28.8, "600 K": 45.0, "1000 K": 57.5}, "isochoric_heat_capacity_J_per_K_mol_atoms": {"50 K": 6.0, "100 K": 12.7, "200 K": 19.4, "298 K": 21.9, "600 K": 24.1, "1000 K": 24.6}, "isochoric_specific_heat_at_298_K_J_per_g_K": 0.33, "mean_on_site_force_constant_N_per_m": {"Ba": 106, "Fe": 200, "O": 124, "Te": 73}, "rms_displacement_along_one_axis_at_298_K_Å": {"Ba": 0.083, "Fe": 0.075, "O": 0.091, "Te": 0.092}, "rms_displacement_along_one_axis_at_0_K_Å": {"Ba": 0.036, "Fe": 0.041, "O": 0.061, "Te": 0.039}, "rms_displacement_by_axis_at_298_K_Å": {"Ba": {"c": 0.086, "perpendicular to c": 0.081}, "Fe": {"c": 0.069, "perpendicular to c": 0.078}, "O": {"c": 0.094, "perpendicular to c": 0.089}, "Te": {"c": 0.104, "perpendicular to c": 0.085}}}, "structure": {"cell": {"a": 4.048, "c": 12.009}, "sites": [["Ba", "1a", 0, 0, 0], ["Ba", "2g", 0, 0, 0.3276], ["Fe", "2h", 0.5, 0.5, 0.156], ["O", "1c", 0.5, 0.5, 0], ["O", "4i", 0, 0.5, 0.1792], ["Te", "1d", 0.5, 0.5, 0.5]], "relaxed_in": "r²SCAN", "starting_structure": "a calculated one from the Materials Project"}, "ground_state": {"method": "r²SCAN", "program": "dft", "energy_above_hull_meV_per_atom": 34, "magnetic_order": "antiferromagnetic"}, "notes_on_the_results": {"notes": ["The zone's boundary is listed only where a wave doubles the cell. The softest mode there has 64% of its kinetic energy on Ba, 23% on Fe and 13% on O, and moves the atoms mostly perpendicular to c. Ba moves furthest.", "The forces are those of its calculated antiferromagnetic order at 0 K.", "The remaining notes are on the crystal's structure and ground state.", "Without a U, the gap in r²SCAN of a compound with moments on an open d shell can be several times too narrow."]}, "run_times": {"this_property": ["r²SCAN single point, 38 runs (spin-polarised): from 18 s (22 atoms, 128 k-points) to 96 s (44 atoms, 64 k-points) on 16 vCPUs, summing to 34 min.", "PBEsol+U single point, 6 runs (22 atoms, spin-polarised): from 9 s (16 k-points, light settings) to 29 s (128 k-points) on 4 vCPUs (AMD EPYC), summing to 1.7 min.", "PBEsol+U search for the lowest filling of the orbitals, 2 runs (22 atoms, 8 k-points, spin-polarised, light settings): 10 to 91 s each on 4 vCPUs (AMD EPYC).", "PBEsol+U relaxation (22 atoms, 75 k-points, spin-polarised, 6 steps): 23 s on 16 vCPUs (AMD EPYC).", "PBEsol+U single point with band energies, 3 runs (22 atoms, 100 k-points, spin-polarised): from 15 s (bands at 16 k-points) to 24 s (bands at 58 k-points) on 16 vCPUs (AMD EPYC), summing to 58 s.", "PBEsol+U single point with band energies, 3 runs (22 atoms, 100 k-points, bands at 6 k-points, spin-polarised): 23 to 25 s each on 4 vCPUs (AMD EPYC), summing to 73 s.", "PBEsol+U DFPT permittivity and Born charges with their ground state (22 atoms, 100 k-points, 400-point k-mesh for the field's response in a reduced basis, spin-polarised): 11 min on 16 vCPUs (Intel Xeon).", "phonopy, phonon spectrum and thermal properties from given force constants (11 atoms): 2 s on 4 vCPUs (AMD EPYC).", "phonopy, phonon density of states from given force constants (11 atoms): 2 s on 4 vCPUs (AMD EPYC).", "phonopy, phonon dispersion from given force constants (11 atoms): 2 s on 4 vCPUs (AMD EPYC).", "Together these used 13 vCPU-hours."]}}